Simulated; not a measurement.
{"property": "hyperfine couplings of a paramagnetic defect, as ESR and ENDOR would see them", "host": "bixbyite In₂O₃", "formula": "In2O3", "defect": "Au on a site of In", "symbol": "Au_In", "charge": 1, "spin_S": "1/2", "lies_on": "site 1 of In's 2 kinds (6 O at a mean 2.18 Å in the crystal)", "method": "Every coupling is calculated by DFT, and not measured, in the plane-wave PAW program VASP 6.6.1 (a patched build), with the tensors as in Szász, Hornos, Marsman and Gali (Phys. Rev. B 88, 075202). Each is under its method's name: the screened hybrid HSE06; DD-PBE0, an unscreened hybrid with a share of 1/ε∞ = 0.232 of exact exchange (with ε∞ from r²SCAN in our DFT code); the meta-GGA r²SCAN; or the GGA PBEsol. With less exact exchange a trapped carrier tends to spread further. The cell has 160 sites, on r²SCAN's lattice from our DFT code, with one mean-value k-point, a cutoff of 400 eV and the PAW files Au, In_d and O. The starting structure and the spin came from an earlier search over sites, shapes and spins, in r²SCAN and HSE06 in our DFT code. HSE06 relaxed it at that spin, aiming at forces under 0.05 eV/Å. Each method was then made self-consistent at that one structure and spin, from HSE06's orbitals. To show the one k-point's error, which is probably smaller in the hybrids, PBEsol was also run on a 2×2×2 Monkhorst–Pack mesh. The contact term includes VASP's perturbative term for the core's polarisation at Au and O, which VASP finds with a GGA's potential in every method. It leaves out the frozen core's polarisation at In. No quadrupole coupling is given for Au, as the field gradient there depends too much on the PAW file or on spin–orbit coupling. The calculation is scalar-relativistic, with no spin–orbit coupling, and so has no g shift and no orbital term. It has no vibrations either. Nuclear spins, moments and abundances are from EasySpin's table, after Stone (IAEA INDC(NDS)-0658 and 0650).", "lab_check": "For transition-metal guests' own nuclei, the method missed its check against 28 measured couplings: HSE06's median error in a coupling's size was 39%, with 8 within 30%. DD-PBE0's was 39%, r²SCAN's 51% and PBEsol's 48%. Even the 16 d³ and d⁵ ions of V to Fe, which have little orbital moment, were all too small in size in HSE06, by 30 to 57%. The 5 d⁷ and d⁸ ions of Co, Ni and Cu, whose orbital term is left out, were all too large, by 15 to 216%. For nuclei other than transition-metal guests' own, the method passed its check against 73 measured couplings of 45 centres: HSE06's median error in a coupling's size was 7%, with 65 within 30%. DD-PBE0's was 7%, r²SCAN's 10% and PBEsol's 19%. HSE06's median error in 16 measured quadrupole couplings' sizes was 8%, and 58 of 71 centres had the point group of their source's model. Signs weren't checked, and many of the measured values were read from abstracts or from others' tables. Another 8 measured centres have no finished calculation.", "known_error": "In tests in HSE06 on a few centres, the largest coupling of the atom with the most spin changed by up to 7% in a cell twice as large (5 centres, in SiC, AlN, Si₃N₄ and HfO₂), by up to 3% with a higher cutoff and finer grids (9 centres), and by under 1% when relaxed further (10). In the first two of those tests, weaker couplings changed by up to 11% and 6%. All of those were at the Γ point. For five more centres in smaller cells of InGaZnO₄, In₂O₃ and ZnO, three of them at a mean-value point, the higher cutoff and finer grids changed none by over 4%. In narrower gaps the spin reaches further, and the errors are larger: for Se⁺ in Si, in PBEsol, 512 sites on a mesh changed the nearest Si's coupling by about 20%, and a weaker one by over a factor of two. Each PAW file was tested on a few small radicals or free ions, against all-electron X2C in PySCF in the same functional, with the coupling's operator by our own code. Each isotope below has VASP's error in a for the worst test with s-like spin, and for the worst with pure p or d spin, whose a comes from polarisation alone, where there was such a test. Those errors are percentages of the all-electron HSE06 value, and a positive one lies on the side away from zero. With p or d spin, much of r²SCAN's and PBEsol's difference from HSE06 in a is this error in the core's treatment, so b and the atoms' spins compare the functionals more fairly. The field gradients weren't tested in that way. Quadrupole couplings of B, Zn, Ga, Ge and In may be somewhat off. Searching 47 defects again, with three times the random moves, found a state that was over 0.1 eV lower at 5 of their 154 stable charges (3%), all in oxides.", "definitions": "Couplings are for H = S·A·I, with the state's whole spin S, and include the sign of the isotope's magnetic moment. The isotropic part a is the contact term. The axial part b is half of the dipolar principal value of largest size, so an axial tensor has a + 2b along its axis and a − b across it. At g = 2, 28.0 MHz splits a line by 1 mT. Vzz is the electric field gradient's principal value of largest size, and η is |Vxx − Vyy|/|Vzz|. In the methods other than HSE06, b and Vzz are from the principal values whose axes lie nearest to HSE06's. An atom's spin is the net spin, in electrons, of all the space that is nearer to it than to any other atom, so a vacancy's is shared among its neighbours. The parts by angular momentum are those within its PAW sphere, which misses much of a diffuse orbital and can take in some of a neighbour's. Places are in Å from the defect's middle. They and the axes are in the Cartesian frame of the primitive cell below. A small v is a vacancy.", "notes": ["In the search this charge was never the lowest, at any Fermi level in the gap, so it would be seen only out of equilibrium, as after light or irradiation.", "Spin lies in the d shell of Au. Except in high-spin d⁵ and octahedral d³, the missing orbital term can change its couplings by up to a factor of three, or even their sign."], "structure_in_HSE06": {"in_words": "One Au lies on a 6-fold site of In, with 6 O at 2.03 to 2.27 Å.", "atoms_as_element_x_y_z_spin": ["Au 0.00 0.00 0.00 0.38", "O 1.28 0.89 -1.29 0.02", "O -1.29 -0.89 1.29 0.02", "O -1.33 1.25 -0.90 0.02", "O 1.33 -1.25 0.90 0.02", "O -1.02 -1.47 -1.39 0.24", "O 1.03 1.47 1.39 0.24"]}, "spin_on_all_atoms_by_element": {"HSE06": {"Au": 0.38, "In": 0.0, "O": 0.62}, "DD-PBE0": {"Au": 0.38, "In": 0.0, "O": 0.62}, "r²SCAN": {"Au": 0.37, "In": 0.0, "O": 0.63}, "PBEsol": {"Au": 0.35, "In": 0.01, "O": 0.64}, "PBEsol on the mesh": {"Au": 0.35, "In": 0.01, "O": 0.64}}, "isotopes": {"¹⁹⁷Au": {"I": "3/2", "γ/2π_MHz/T": 0.741, "Q_barn": 0.547, "natural_abundance_percent": 100.0, "tests_on_radicals": {"with pure d spin": {"all_electron_a_in_HSE06_MHz": -179, "VASP's_error_percent": {"HSE06": -9, "PBEsol": 14}}, "with s-like spin": {"all_electron_a_in_HSE06_MHz": 2786, "VASP's_error_percent": {"HSE06": 5, "r²SCAN": 8, "PBEsol": 12}}, "VASP's_error_in_b_in_HSE06_percent": 25}}, "¹⁷O": {"I": "5/2", "γ/2π_MHz/T": -5.774, "Q_barn": -0.0256, "natural_abundance_percent": 0.038, "tests_on_radicals": {"with s-like spin": {"all_electron_a_in_HSE06_MHz": -275, "VASP's_error_percent": {"HSE06": 3, "r²SCAN": 15, "PBEsol": 6}}, "with pure p spin": {"all_electron_a_in_HSE06_MHz": -58.8, "VASP's_error_percent": {"HSE06": 5, "r²SCAN": 69, "PBEsol": 19}}, "VASP's_error_in_b_in_HSE06_percent": 2}}, "¹¹⁵In": {"I": "9/2", "γ/2π_MHz/T": 9.386, "Q_barn": 0.77, "natural_abundance_percent": 95.71, "tests_on_radicals": {"with s-like spin": {"all_electron_a_in_HSE06_MHz": 3007, "VASP's_error_percent": {"HSE06": -3, "r²SCAN": 0, "PBEsol": 1}}, "with pure p spin": {"all_electron_a_in_HSE06_MHz": -489, "VASP's_error_percent": {"HSE06": -3, "r²SCAN": 2, "PBEsol": -2}}, "VASP's_error_in_b_in_HSE06_percent": 0}}}, "about_the_shells": "No symmetry was imposed on the runs. The approximate point group has those of the crystal's operations that keep the nearby atoms within 0.07 Å (0.2 Å in a flexible network, if its bonds match), and the main spins and their couplings within 15%, in HSE06 or on a mesh if one was run. Spins and tensors are averaged over it, since the supercell and its k-point often have less symmetry than the defect. Where they split like nuclei by more than that, the group found is too low. A shell is the nuclei of one element that lie about as far from the defect's middle and whose principal values match within about 5% of the largest, by symmetry or by chance. Its values are their mean, and its place, neighbours and axis are those of one of them. Only the defect's own atoms, those with the most spin and the most strongly coupled are given, and none that lies nearly as close to the defect's image in the next cell. The values are for one frozen structure, whose spin can be gathered on fewer atoms than ESR finds. A real centre that hops or tunnels between like distortions shows their average, and one on another of the host's sites may differ.", "approximate_point_group": "Ci", "shells": [{"nucleus": "¹⁹⁷Au", "count": 1, "role": "the defect's own and the one with the most spin in HSE06", "place_Å": "0.00 0.00 0.00", "neighbours": "6 O at 2.03 to 2.27 Å", "spin_on_each_atom": {"HSE06": 0.379, "DD-PBE0": 0.38, "r²SCAN": 0.373, "PBEsol": 0.352, "PBEsol on the mesh": 0.353}, "spin_in_its_sphere_in_HSE06": {"s": 0.001, "p": -0.012, "d": 0.381}, "isotropic_a_MHz": {"r²SCAN": -20.1}, "core's_part_of_a_in_HSE06_MHz": -69.7, "axial_b_MHz": {"HSE06": 16.6, "DD-PBE0": 16.6, "r²SCAN": 15.9, "PBEsol": 15.6, "PBEsol on the mesh": 15.7}, "principal_values_in_HSE06_MHz": [-65.1, -55.3, -10.5], "axis_of_b_in_HSE06": "0.36 0.68 0.64"}, {"nucleus": "¹⁷O", "count": 2, "place_Å": "1.03 1.47 1.39", "from_the_nearest_atom_with_the_most_spin_Å": 2.27, "neighbours": "3 In at 2.13 to 2.20 Å and 1 Au at 2.27 Å", "spin_on_each_atom": {"HSE06": 0.244, "DD-PBE0": 0.242, "r²SCAN": 0.239, "PBEsol": 0.233, "PBEsol on the mesh": 0.234}, "spin_in_its_sphere_in_HSE06": {"s": 0.011, "p": 0.21}, "isotropic_a_MHz": {"HSE06": -81.7, "DD-PBE0": -80.5, "r²SCAN": -90.1, "PBEsol": -67.6, "PBEsol on the mesh": -67.0}, "core's_part_of_a_in_HSE06_MHz": 34.1, "axial_b_MHz": {"HSE06": -39.5, "DD-PBE0": -39.2, "r²SCAN": -37.9, "PBEsol": -35.3, "PBEsol on the mesh": -35.4}, "principal_values_in_HSE06_MHz": [-161, -42.4, -42.2], "axis_of_b_in_HSE06": "0.56 0.57 0.60", "quadrupole_coupling_eQVzz/h_MHz": {"HSE06": -3.34, "DD-PBE0": -3.31, "r²SCAN": -3.19, "PBEsol": -2.99, "PBEsol on the mesh": -3.0}, "η_in_HSE06": 0.58}, {"nucleus": "¹¹⁵In", "count": 2, "place_Å": "2.20 0.04 2.57", "from_the_nearest_atom_with_the_most_spin_Å": 3.38, "neighbours": "6 O at 2.12 to 2.28 Å", "spin_on_each_atom": {"HSE06": -0.002, "DD-PBE0": -0.002, "r²SCAN": -0.002, "PBEsol": -0.001, "PBEsol on the mesh": -0.001}, "spin_in_its_sphere_in_HSE06": {"s": -0.002, "p": -0.001}, "isotropic_a_MHz": {"HSE06": -53.5, "DD-PBE0": -52.4, "r²SCAN": -54.6, "PBEsol": -48.5, "PBEsol on the mesh": -49.0}, "axial_b_MHz": {"HSE06": -0.88, "DD-PBE0": -0.86, "r²SCAN": -0.89, "PBEsol": -0.81, "PBEsol on the mesh": -0.81}, "principal_values_in_HSE06_MHz": [-55.3, -53.4, -51.9], "quadrupole_coupling_eQVzz/h_MHz": {"HSE06": 180, "DD-PBE0": 179, "r²SCAN": 171, "PBEsol": 172, "PBEsol on the mesh": 173}, "η_in_HSE06": 0.56}, {"nucleus": "¹¹⁵In", "count": 2, "place_Å": "2.56 2.21 0.03", "from_the_nearest_atom_with_the_most_spin_Å": 3.38, "neighbours": "6 O at 2.12 to 2.27 Å", "spin_on_each_atom": {"HSE06": -0.001, "DD-PBE0": -0.001, "r²SCAN": -0.001, "PBEsol": 0.0, "PBEsol on the mesh": 0.0}, "spin_in_its_sphere_in_HSE06": {"s": -0.002, "p": -0.001}, "isotropic_a_MHz": {"HSE06": -48.2, "DD-PBE0": -47.1, "r²SCAN": -47.2, "PBEsol": -40.2, "PBEsol on the mesh": -40.8}, "axial_b_MHz": {"HSE06": 1.12, "DD-PBE0": 1.13, "r²SCAN": 1.21, "PBEsol": 1.4, "PBEsol on the mesh": 1.4}, "principal_values_in_HSE06_MHz": [-49.9, -48.7, -46.0], "axis_of_b_in_HSE06": "0.09 0.45 0.89", "quadrupole_coupling_eQVzz/h_MHz": {"HSE06": 83.7, "DD-PBE0": 83.6, "r²SCAN": 80.1, "PBEsol": 82.0, "PBEsol on the mesh": 82.0}, "η_in_HSE06": 0.99}, {"nucleus": "¹¹⁵In", "count": 2, "caution": "Some of these results are doubtful; see the notes after them.", "place_Å": "-0.01 2.55 2.91", "from_the_nearest_atom_with_the_most_spin_Å": 3.87, "neighbours": "6 O at 2.13 to 2.23 Å", "spin_on_each_atom": {"HSE06": 0.001, "DD-PBE0": 0.002, "r²SCAN": 0.002, "PBEsol": 0.004, "PBEsol on the mesh": 0.004}, "spin_in_its_sphere_in_HSE06": {"s": -0.001, "d": 0.002}, "isotropic_a_MHz": {"HSE06": -29.3, "DD-PBE0": -27.2, "r²SCAN": -21.9, "PBEsol": -0.08, "PBEsol on the mesh": -5.52}, "axial_b_MHz": {"HSE06": 2.56, "DD-PBE0": 2.61, "r²SCAN": 2.67, "PBEsol": 3.12, "PBEsol on the mesh": 3.31}, "principal_values_in_HSE06_MHz": [-32.1, -31.5, -24.1], "axis_of_b_in_HSE06": "0.80 -0.14 -0.59", "quadrupole_coupling_eQVzz/h_MHz": {"HSE06": -108, "DD-PBE0": -108, "r²SCAN": -103, "PBEsol": -106, "PBEsol on the mesh": -106}, "η_in_HSE06": 0.94, "notes_on_the_results": {"caution": ["Between the one k-point and the mesh, PBEsol differs by over a third in this shell's largest hyperfine coupling, so every method is rough there."]}}, {"nucleus": "¹⁷O", "count": 4, "place_Å": "1.28 0.89 -1.29", "from_the_nearest_atom_with_the_most_spin_Å": 2.03, "neighbours": "1 Au at 2.03 Å and 3 In at 2.22 to 2.27 Å", "spin_on_each_atom": {"HSE06": 0.024, "DD-PBE0": 0.024, "r²SCAN": 0.023, "PBEsol": 0.024, "PBEsol on the mesh": 0.024}, "spin_in_its_sphere_in_HSE06": {"s": 0.001, "p": 0.021}, "isotropic_a_MHz": {"HSE06": -7.69, "DD-PBE0": -7.68, "r²SCAN": -8.97, "PBEsol": -6.66, "PBEsol on the mesh": -7.08}, "core's_part_of_a_in_HSE06_MHz": 3.5, "axial_b_MHz": {"HSE06": -4.8, "DD-PBE0": -4.77, "r²SCAN": -4.54, "PBEsol": -4.37, "PBEsol on the mesh": -4.37}, "principal_values_in_HSE06_MHz": [-17.3, -2.98, -2.81], "axis_of_b_in_HSE06": "0.68 0.52 -0.53", "quadrupole_coupling_eQVzz/h_MHz": {"HSE06": -7.52, "DD-PBE0": -7.47, "r²SCAN": -7.31, "PBEsol": -6.95, "PBEsol on the mesh": -6.93}, "η_in_HSE06": 0.23}, {"nucleus": "¹¹⁵In", "count": 2, "place_Å": "0.01 2.53 -2.19", "from_the_nearest_atom_with_the_most_spin_Å": 3.35, "neighbours": "6 O at 2.12 to 2.27 Å", "spin_on_each_atom": {"HSE06": 0.0, "DD-PBE0": 0.0, "r²SCAN": 0.0, "PBEsol": 0.0, "PBEsol on the mesh": 0.0}, "isotropic_a_MHz": {"HSE06": -10.7, "DD-PBE0": -10.6, "r²SCAN": -11.9, "PBEsol": -10.4, "PBEsol on the mesh": -10.5}, "axial_b_MHz": {"HSE06": 0.1, "DD-PBE0": 0.1, "r²SCAN": 0.09, "PBEsol": 0.06, "PBEsol on the mesh": 0.07}, "principal_values_in_HSE06_MHz": [-10.8, -10.8, -10.5], "axis_of_b_in_HSE06": "0.02 -0.49 0.87", "quadrupole_coupling_eQVzz/h_MHz": {"HSE06": 148, "DD-PBE0": 148, "r²SCAN": 141, "PBEsol": 144, "PBEsol on the mesh": 144}, "η_in_HSE06": 0.75}, {"nucleus": "¹¹⁵In", "count": 2, "place_Å": "-2.53 2.88 0.03", "from_the_nearest_atom_with_the_most_spin_Å": 3.84, "neighbours": "6 O at 2.11 to 2.23 Å", "spin_on_each_atom": {"HSE06": 0.0, "DD-PBE0": 0.0, "r²SCAN": 0.001, "PBEsol": 0.001, "PBEsol on the mesh": 0.001}, "isotropic_a_MHz": {"HSE06": -5.13, "DD-PBE0": -5.02, "r²SCAN": -4.45, "PBEsol": -4.01, "PBEsol on the mesh": -3.01}, "axial_b_MHz": {"HSE06": 0.56, "DD-PBE0": 0.57, "r²SCAN": 0.58, "PBEsol": 0.7, "PBEsol on the mesh": 0.69}, "principal_values_in_HSE06_MHz": [-5.84, -5.56, -4.0], "axis_of_b_in_HSE06": "-0.11 0.72 0.68", "quadrupole_coupling_eQVzz/h_MHz": {"HSE06": -139, "DD-PBE0": -139, "r²SCAN": -132, "PBEsol": -132, "PBEsol on the mesh": -133}, "η_in_HSE06": 0.21}], "agreement_between_methods": {"about": "Each is against HSE06. The overlap is 1 − Σ|s − s′|/Σ(|s| + |s′|) over all atoms, and is 1 where their spins are the same. The counts and the mean are over the shells above that have a principal value of 5 MHz or more in HSE06, and the mean is of the changes' sizes, in the principal value whose axis lies nearest to that of HSE06's largest. DD-PBE0 has nearly HSE06's share of exact exchange in this host, so their agreement is little test.", "DD-PBE0": {"overlap_of_the_atoms'_spins": 1.0, "shells_with_the_same_sign_of_a": "8 of 8", "same_strongest_shell": true, "mean_change_in_the_largest_principal_value_percent": 2}, "r²SCAN": {"overlap_of_the_atoms'_spins": 0.98, "shells_with_the_same_sign_of_a": "8 of 8", "same_strongest_shell": true, "mean_change_in_the_largest_principal_value_percent": 12}, "PBEsol": {"overlap_of_the_atoms'_spins": 0.95, "shells_with_the_same_sign_of_a": "8 of 8", "same_strongest_shell": true, "mean_change_in_the_largest_principal_value_percent": 28}}, "host_crystal": {"space_group": "Ia-3", "primitive_cell_Å": ["5.0785 5.0785 5.0785", "5.0785 -5.0785 -5.0785", "-5.0785 5.0785 -5.0785"], "supercell_matrix": [[-1, 1, 0], [-1, -1, -2], [-1, -2, -1]], "nearest_image_Å": 14.4}, "run_times": ["a rough start in PBEsol or PBEsol+U, an HSE06 relaxation, and the couplings in HSE06 and then in the three other methods, and in PBEsol on a mesh, in VASP (160 atoms): 31,521 s on 32 vCPUs (AMD EPYC)."]}